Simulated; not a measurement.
{"formula": "La2Ni4AsP3", "space_group": "P-4m2", "property": "Bader charges", "method": {"name": "r²SCAN, with Bader's analysis of the density", "program": "our DFT code", "known_error": "In our tests on over 100 crystals, our DFT code's and VASP's mean charges of an element differed by 0.01 e in the median, and by about 0.3 e at most, in perchlorates, where our DFT code's match a calculation with all the electrons."}, "notes": ["Sites are numbered by element in the order of the structure's list, and are given only where an element's atoms differ by 0.05 e or more.", "A Bader charge is not an oxidation state: in a salt it's usually smaller, and in an alloy it also counts how the atoms share the space.", "Our own script averages the atoms' charges, and gives any maximum of the density on a bond between two like atoms of a non-metal or metalloid to those atoms.", "Electrons between the atoms, as in an electride, count as an atom's unless the density has a maximum there."], "values": {"mean_charges_e": {"La": 1.56, "Ni": -0.06, "As": -0.4, "P": -0.82}, "charges_of_unlike_sites_e": {"Ni1": -0.02, "Ni2": -0.02, "Ni3": -0.11, "P1": -0.63, "P2": -0.92}, "mean_basin_volumes_Å3": {"La": 19.3, "Ni": 12.3, "As": 16.9, "P": 17.7}}, "structure": {"cell": {"a": 4.131, "c": 9.255}, "sites": [["La", "2g", 0, 0.5, 0.2457], ["Ni", "1a", 0, 0, 0], ["Ni", "1b", 0.5, 0.5, 0], ["Ni", "2g", 0, 0.5, 0.618], ["As", "1c", 0.5, 0.5, 0.5], ["P", "1d", 0, 0, 0.5], ["P", "2g", 0, 0.5, 0.8746]], "relaxed_in": "r²SCAN", "starting_structure": "a calculated one from the Alexandria database"}, "ground_state": {"method": "r²SCAN", "program": "our DFT code", "energy_above_hull_meV_per_atom": 63, "magnetic_order": "none"}, "run_times": {"this_property": ["Our DFT code, r²SCAN single point with Bader charges (10 atoms, 576 k-points): 60 s on 4 vCPUs (AMD EPYC)."]}}